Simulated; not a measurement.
{"formula": "NiAu2GaO4", "space_group": "P-3m1", "property": "orbital make-up of the electronic states", "method": {"name": "r²SCAN+U (U = 2.4 eV on Ni), with Löwdin's projections of the states", "program": "our DFT code", "known_error": "In our tests on eleven compounds of Cr to Ni, VASP's U, which acts on other orbitals than our DFT code's, gave the d states 1 to 9 points more of the valence edge, in one made the lowest empty state another band's, and moved the d states' centre up by up to 0.4 eV and the anion's p down by up to 0.6 in the five where those were compared, while another choice of orbitals often changes a share by 10 to 60% of itself."}, "notes": ["Our DFT code projects the states on free atoms' orbitals, made orthogonal by Löwdin's method, and our own script averages over energy, so counts and shares are approximate.", "A shell's centre is the mean energy of the middle 80% of its filled states, over all its element's atoms, and its marks are the means around their 10% and 90% points. Its count includes its share of the bonds, so a formally empty shell has one too.", "What a shell has below the lowest energy that is counted, as in the 2s bands of N, O and F, is left out, so its count can be short.", "Energies are from the Fermi level, and states are counted down to −12 eV, or −17 for Ga 4s. A shell may have gaps between its marks, so its centre is a mean and needn't be a level. Weight in a distant band can pull a mark far out, and the centre too.", "The U lowers the filled states of the shell that it acts on and raises the empty ones, so these figures depend on its size.", "Densities of states are of both spins, and are converged to about 5%, except beside narrow peaks and in dips. Those at the Fermi level are averaged over about 0.1 eV, so beside a steep edge they take in its tail.", "The rest of the states lies in shells that aren't named, such as most elements' outer s, or in no orbital, as between the atoms. Most metals' empty p shells aren't projected on, so their neighbours' counts and shares take in part of that weight.", "These states are calculated without spin–orbit coupling, which would split Au 5d.", "The remaining notes are on the crystal's structure and ground state.", "r²SCAN+U can choose the wrong magnetic order, or give one to a crystal that really has none."], "caution": "The crystal's structure or ground state is in some doubt; see the notes after the results.", "values": {"filled_shells": {"Ni 3d": {"electrons_per_atom": 8.1, "centre_eV": -3.23, "lower_mark_eV": -6.1, "upper_mark_eV": -1.4}, "Au 5d": {"electrons_per_atom": 9.4, "centre_eV": -3.81, "lower_mark_eV": -6.0, "upper_mark_eV": -1.7}, "Ga 4s": {"electrons_per_atom": 0.5, "centre_eV": -7.85, "lower_mark_eV": -8.6, "upper_mark_eV": -4.7}, "Ga 4p": {"electrons_per_atom": 0.7, "centre_eV": -5.9, "lower_mark_eV": -7.7, "upper_mark_eV": -3.4}, "O 2p": {"electrons_per_atom": 5.0, "centre_eV": -4.6, "lower_mark_eV": -7.5, "upper_mark_eV": -1.6}}, "states_at_the_fermi_level_per_eV_per_atom": 0.33, "mean_states_per_eV_per_atom_in_ranges_from_the_fermi_level": {"−1.5 to 0 eV": 0.37, "−0.3 to 0 eV": 0.28, "0 to 0.3 eV": 0.3, "0 to 1.5 eV": 0.087}, "shares_at_the_fermi_level_percent": {"O 2p": 38, "Au 5d": 36, "Ni 3d": 12, "the rest": 14}, "states_at_the_fermi_level_per_eV_per_atom_of_its_element": {"Ni 3d": 0.31, "Au 5d": 0.48, "Ga 4s": 0.0, "Ga 4p": 0.002, "O 2p": 0.25}}, "structure": {"cell": {"a": 2.99, "c": 12.189}, "sites": [["Ni", "1a", 0, 0, 0], ["Au", "2d", "1/3", "2/3", 0.2463], ["Ga", "1b", 0, 0, 0.5], ["O", "2d", "1/3", "2/3", 0.0827], ["O", "2d", "1/3", "2/3", 0.4184]], "relaxed_in": "r²SCAN+U (U = 2.4 eV on Ni)", "starting_structure": "a calculated one from the Open Quantum Materials Database"}, "ground_state": {"method": "r²SCAN+U", "program": "our DFT code", "energy_above_hull_meV_per_atom": 3, "magnetic_order": "antiferromagnetic"}, "notes_on_the_results": {"notes": ["Within 1.5 eV of the Fermi level the density of states, per eV and atom and averaged over about 0.1 eV, is highest (0.52) at −0.70 eV. It stays above half of that from −0.97 to −0.43 eV. Unaveraged, it is under 0.002, as in a gap or a very light band, from about +0.53 to +1.13 eV.", "The remaining notes are on the crystal's structure and ground state.", "In its magnetic order, a distortion strains the crystal by up to 0.7% and shifts atoms by up to 0.03 Å, which is averaged out in the structure that is given.", "The electrons with a U may settle in several states, and this is the lowest that a search found in this cell.", "The crystal comes out as a metal with its U, which suits insulators: a U favours moments, and an order of charges or orbitals that would open a gap can be missed."]}, "run_times": {"this_property": ["Our DFT code, r²SCAN+U single point with density of states (16 atoms, 1,008 k-points, 6,292-point k-mesh for the density of states, spin-polarised): 4.2 min on 16 vCPUs (AMD EPYC)."]}}